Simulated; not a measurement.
{"formula": "CrTa2F12", "space_group": "P-1", "property": "refractive index and optical absorption", "method": {"name": "r²SCAN+U+rVV10 by independent particles, moved to HSE06's gap, without excitons, local fields, phonons or spin–orbit coupling", "program": "dft", "known_error": "We have no test on magnets, and in our tests on 54 other crystals with direct gaps over 1.2 eV, it missed the refractive index measured below the gap by 3% on average."}, "notes": ["In a magnet one shift for all transitions is crude, and those within an ion's own shell, which colour many such crystals, are missing. Local fields would lower the index and the absorption most for light polarised perpendicular to its layers. In our tests on four layered semiconductors, that index less the one within the layers was 0.2 to 0.6 too high, so a large birefringence may be half the real one, and a small one many times too small or of the wrong sign.", "The onsets share the error of HSE06's gap. In our tests on 44 magnetic insulators of 3d metals, HSE06 missed the measured gap, mostly an edge of absorption, by 0.7 eV on average, and was usually too wide.", "Coordinates of k are in the reciprocal axes of the conventional cell.", "The remaining notes are on the crystal's structure and ground state.", "In our tests on five chlorides and bromides, the gap in r²SCAN with a U was up to 1.5 eV too narrow. We have tested no fluoride, whose gap may be several eV too narrow.", "r²SCAN+U+rVV10 can choose the wrong magnetic order, or give one to a crystal that really has none."], "caution": "The crystal's structure or ground state is in some doubt; see the notes after the results.", "values": {"refractive_index_at_long_wavelengths": 1.56, "electronic_permittivity": 2.42, "refractive_index_at_589_nm": 1.57, "refractive_index_at_589_nm_by_polarisation": {"at 9° from c": 1.56, "at 24° from b": 1.57, "at 42° from a": 1.58}, "birefringence_at_long_wavelengths": 0.022, "birefringence_at_589_nm": 0.023, "abbe_number": 46, "onset_of_direct_absorption_at_1_per_μm_eV": 3.62, "onset_above_band_gap_eV": 0.07, "onset_of_direct_absorption_at_10_per_μm_eV": 8.86, "direct_absorption_at_589_nm_per_μm": 0, "efficiency_of_an_ideal_solar_cell_0.5_μm_thick_by_direct_absorption_percent": 0.4}, "structure": {"cell": {"a": 4.976, "b": 5.408, "c": 8.774, "alpha": 75.84, "beta": 87.84, "gamma": 63.07}, "sites": [["Cr", "1a", 0, 0, 0], ["Ta", "2i", 0.2239, 0.5175, 0.7232], ["F", "2i", 0.1891, 0.2595, 0.9237], ["F", "2i", 0.191, 0.2542, 0.2793], ["F", "2i", 0.1922, 0.2688, 0.6215], ["F", "2i", 0.2532, 0.7405, 0.8675], ["F", "2i", 0.2884, 0.746, 0.5475], ["F", "2i", 0.3514, 0.7116, 0.2144]], "relaxed_in": "r²SCAN+U+rVV10 (U = 1 eV on Cr)", "starting_structure": "a guess, made by putting other elements into another crystal's structure, and relaxing or resizing it with learned potentials"}, "ground_state": {"method": "r²SCAN+U+rVV10", "program": "dft", "energy_above_hull_meV_per_atom": 0, "magnetic_order": "ferromagnetic", "kind_of_order_is_decided_in_this_method": false}, "notes_on_the_results": {"notes": ["Every transition is moved up by 1.64 eV, which makes the least direct gap 3.56 eV, as in HSE06. That is also its band gap, to within 0.02 eV.", "The transition across r²SCAN+U+rVV10's least direct gap, at a point near k = (0.46, 0.25, −0.04), is forbidden or nearly so: its Kane energy 2|p|²/m is under 0.01 eV. No transition at that point up to 3.0 eV higher has a mean Kane energy of 1 eV.", "Some polarisation reaches 1 per μm at 3.57 eV, and at 3.93 eV all of them do, a spread of 0.35 eV. The first polarisation lies at 33° from a and the last at 33° from c, 89° apart. In between, the strongest absorption falls back to 0.00 per μm, at 3.76 eV.", "Up to 11 eV, the mean ε₂, smoothed, has peaks of 0.38 at 4.1 eV, 0.43 at 5.2 eV, 0.28 at 5.7 eV and 6.0 at 9.5 eV.", "The remaining notes are on the crystal's structure and ground state.", "The lowest calculated mixture of competing phases rests on the fitted energy of Cr, with which that metal's compounds are usually off by 0.1 eV for each of its atoms, and seldom by over 0.3. Alloys and other metal-rich compounds of Cr are left out in r²SCAN+U+rVV10, and one of them might lower the mixture.", "The magnetic order is undecided, since the lowest states are too close to rank with confidence."]}, "run_times": {"this_property": ["HSE06 single point with band energies (15 atoms, 40 k-points, bands at 7 k-points, spin-polarised): 45 s on 16 vCPUs (AMD EPYC).", "r²SCAN+U+rVV10 single point with independent-particle optics, 2 runs (15 atoms, 216 k-points, spin-polarised): 63 s (1 k-point for the optics, 37 empty bands) and 9.8 min (60 empty bands) on 16 vCPUs (AMD EPYC).", "Together these used 3.1 vCPU-hours."]}}